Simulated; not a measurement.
{"formula": "PdGa5", "space_group": "I4/mcm", "property": "surface energy and work function", "of": {"face": "(0 0 1)", "termination": "half a plane of Ga, with 2 Ga at 1.38 Å beneath it as cut"}, "method": {"name": "r²SCAN on a slab", "program": "dft", "known_error": "In our r²SCAN tests, work functions were 0.2 eV too low on average and up to 0.7 (37 faces of 16 crystals), and five elements' mean surface energies within 21% of measurement; compounds' are untested."}, "notes": ["The surface stress is rough: in our test on one face of a metal, it went from 0.8 to 1.9 N/m with the mesh and the thickness.", "The cut leaves half of one plane on each side, and a face that ends in a whole plane can have very different values.", "The cut breaks 29.0 Ga–Ga (2.77 to 2.83 Å) and 4.8 Pd–Ga (2.48 Å) bonds per nm², for the two new faces together.", "The slab is bare and stoichiometric. A learned potential (PET-OMat) chose its cut and starting positions, from which r²SCAN relaxed it. A reconstruction may have been missed, and no other thickness was tried."], "structure": {"cell": {"a": 6.434, "c": 9.916}, "sites": [["Pd", "4a", 0, 0, 0.25], ["Ga", "4c", 0, 0, 0], ["Ga", "16l", 0.1453, 0.6453, 0.1395]], "relaxed_in": "r²SCAN", "starting_structure": "a measured one from the Crystallography Open Database", "slab": {"atoms": 72, "thickness_A": 14.9, "surface_cell": {"a": 6.43, "b": 12.87, "gamma": 90.0}}}, "values": {"surface_energy_J_per_m2": 0.85, "work_function_eV": 4.62, "tensile_surface_stress_averaged_over_directions_N_per_m": 1.1, "outer_atoms_move_out_from_slab_middle_A": {"Ga": {"least": -0.03, "greatest": 0.11}}}, "ground_state": {"method": "r²SCAN", "program": "dft", "energy_above_hull_meV_per_atom": 12, "magnetic_order": "none"}, "notes_on_the_results": {"notes": ["Another cut of this face gives 0.83 J/m², as the mean of its two sides."]}, "run_times": {"this_property": ["The learned potential PET-OMat, first guess at the structure, which DFT may not use (12 atoms): 8 s on 4 vCPUs (AMD EPYC).", "The learned potential PET-OMat, screening and relaxations of candidate slabs, 3 runs (at most 112 atoms): from 80 s (1 face) to 4.0 min (13 faces) on 16 vCPUs, summing to 6.7 min.", "r²SCAN relaxation in a fixed cell, 6 runs (cell with vacuum): from 34 s (36 atoms, 36 k-points, 5 steps) to 3.8 min (72 atoms, 18 k-points, 8 steps) on 16 vCPUs (AMD EPYC), summing to 11 min.", "r²SCAN single point, 11 runs: from 28 s (12 atoms, 1,134 k-points) to 3.0 min (72 atoms, 45 k-points, cell with vacuum) on 16 vCPUs (AMD EPYC), summing to 13 min.", "Together these used 8.2 vCPU-hours.", "These runs were for 6 cuts of its faces together."]}}